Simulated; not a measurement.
{"film": "amorphous InGaZnO₄ (cooled at 270 K/ps)", "defect": "an oxygen vacancy", "method": "Plane-wave PAW DFT in VASP 6.6.1, with the potentials In_d, Ga_d_GW, Zn, O and H, at 450 eV, in a periodic amorphous cell of about 72 metal atoms, made self-consistent at the one k-point (¼, ¼, ¼). Each run begins with a rough one in PBEsol, which in a charged cell gives a BRMIX warning, as it starts from neutral atoms. Every run is a single point at a structure that r²SCAN relaxed in our DFT code, in a cell that a learned potential had quenched. A defect's structure is a minimum from a search about one site. It needn't be the lowest there, nor its charge the stable one. The cell has one defect for about 100 O, and a uniform background cancels any charge. Its O are matched to the perfect film's by the least movement, which also names any vacant site, and a distance from the defect is from the nearest of that site and its H. r²SCAN and LAK are meta-GGAs, and HSE06 is a screened hybrid. A quadrupole coupling, as NMR sees it, is C_Q = eQV_zz/h, where V_zz is the largest principal value in size of the electric field gradient at the nucleus, with the atoms at rest and no spin. η is that tensor's asymmetry, from 0 to 1, and near 1 the sign of C_Q means little. Q is 2.85783 for ²H, −25.58 for ¹⁷O, 772 for ¹¹⁵In, 107 for ⁷¹Ga and 122 for ⁶⁷Zn, in mb (Pyykkö, Mol. Phys. 116, 1328, 2018), the last good to 8%. The cores are frozen, so their polarisation is left out. The atoms described are any H, any hydroxyl's O, the nearest metal to any H on metal and, where electrons are trapped, the nearby metal or pair of metals whose spheres gain most s electrons in r²SCAN. Beside an H, those must also match the metals that hold the electrons in our DFT code. If that leaves no O or no metal, the most changed one is added, which is that within 4 Å whose 1s level the defect moves most, up or down. In, Ga and Zn count as bonded to O within 2.65, 2.35 and 2.5 Å, and to H within 2.45, 2.2 and 2.25, and H to O within 1.3.", "film's_making": "The film is modelled by 8 cubic, periodic and stoichiometric cells of 168 atoms, with no surface and no hydrogen of their own. A learned potential cooled each from a melt, at 270 K/ps from 1,900 to 700 K, at no pressure. r²SCAN relaxed the cells to zero pressure, though a cube keeps a shear stress of about 1 GPa, and aged them: it put a vacancy (neutral, and +2) or a proton at each O, or a hydride beside each metal atom, relaxed, undid that and relaxed again, and kept any form that was over 0.04 eV lower with no O–O or metal–metal bond. A wider search can still find lower ones. A sputtered or ALD film isn't made so, and its structure may differ.", "known_errors": "Against PySCF's r²SCAN with all electrons in 11 small molecules, the gradients at In, Ga and Zn were on average 10 to 12% too small with the usual potentials, and 2 to 4% with semicore ones, which free the next s and p shells. With either they were about 4% too small at O, and 3% too large at H. In four cells of amorphous InGaZnO₄, semicore potentials raised In's by 10%, Ga's by 9% and Zn's by 4%. No value here is corrected for that. In five defects' cells with the usual potentials, a cutoff of 600 eV or four k-points moved an element's in r²SCAN by under 1% on average. No larger cell was tried, and no second code has repeated a film.", "lab_check": "Against seven measured couplings of Zn, Ga and O in crystalline oxides and hydroxides, r²SCAN's median miss was 20%, which misses our bar of 15%, LAK's 20% and HSE06's 18%. r²SCAN's were 20 to 26% too small at three Ga, 43% at the one Zn, and up to 17% too large at three O. With semicore potentials, which we tried afterwards, its median miss was 18%. We found none at In or H, or in a film.", "series": "Quadrupole couplings: oxygen vacancies in amorphous InGaZnO₄ (cooled at 270 K/ps)", "cell": {"name": "cell 5, site 145", "atoms_with_no_defect": "In24 Ga24 Zn24 O96", "side_Å": 12.91, "film's_density_g/cm³": 5.75}, "charge": "+2", "metals_about_the_vacant_site_in_the_perfect_film": "In2Ga", "atoms_within_4_Å_of_the_defect_or_described_below,_by_their_numbers_in_this_cell,_xyz_in_Å": "the vacant site: 0.00 0.00 0.00; O 147: 1.41 -1.98 0.59; In 19: 1.60 -1.38 -1.43; O 108: 0.50 2.10 -1.49; In 10: -2.31 -0.36 -1.23; O 133: -1.53 -2.19 -0.67; Zn 52: -0.56 -2.58 0.96; In 6: 1.56 -0.74 2.35; O 127: 0.23 1.02 2.72; Ga 29: 0.25 2.60 1.75; Ga 36: -0.05 1.27 -2.95; O 121: -1.29 -0.12 -2.98; O 165: -0.22 -1.69 2.78; O 93: -2.56 1.68 -1.19; O 142: 1.40 0.01 -3.11; O 155: -1.19 3.11 0.82; O 87: 3.29 -0.11 -1.12; O 104: 1.85 2.92 0.92; O 126: 3.21 0.35 1.84; In 22: 3.41 1.61 0.14; O 156: 0.57 -2.61 -2.68; Ga 42: -2.89 2.46 0.42; Zn 70: -1.25 -0.18 3.60", "nuclei": [{"nucleus": "¹⁷O of atom 127", "is": "the most changed O within 4 Å", "neighbours_(and_how_many_O_each_metal_has)": "Ga at 1.85 Å (4 O), Ga at 1.95 Å (5 O), Zn at 2.10 Å (4 O), In at 2.24 Å (5 O)", "from_the_defect_Å": 2.92, "in_the_perfect_film": "Ga at 1.87 Å (4 O), Zn at 2.06 Å (4 O), Ga at 2.18 Å (5 O), In at 2.23 Å (5 O)", "moved_from_there_Å": 0.09, "in_the_perfect_film_in_r²SCAN": {"C_Q_MHz": 2.9, "η": 0.73}, "C_Q_MHz": {"r²SCAN": 2.9, "LAK": 2.82, "HSE06": 2.92}, "η": {"r²SCAN": 0.31, "LAK": 0.21, "HSE06": 0.34}}, {"nucleus": "⁷¹Ga of atom 29", "is": "the most changed metal within 4 Å", "neighbours": "O at 1.79, 1.83, 1.85 and 1.99 Å; nearest metal Ga at 2.72 Å", "from_the_defect_Å": 3.15, "in_the_perfect_film": "O at 1.86, 1.86, 1.87, 2.16 and 2.18 Å; nearest metal In at 3.02 Å", "moved_from_there_Å": 1.45, "in_the_perfect_film_in_r²SCAN": {"C_Q_MHz": 24.7, "η": 0.47}, "C_Q_MHz": {"r²SCAN": 27.7, "LAK": 28.0, "HSE06": 28.9}, "η": {"r²SCAN": 0.38, "LAK": 0.37, "HSE06": 0.37}}], "other_atoms_within_4_Å": {"columns": "the atom (and its neighbours), its distance from the defect in Å, C_Q in MHz in the perfect film in r²SCAN, the same here in r²SCAN, LAK and HSE06, and η here in r²SCAN", "rows": ["O 147 (In3Zn) 2.50 1.60 2.23 2.17 2.39 0.96", "In 19 (5 O, was 6 O) 2.55 -161 274 271 292 0.85", "O 108 (InGa, was InGa2) 2.62 4.62 4.66 4.28 4.92 0.68", "In 10 (4 O, was 5 O) 2.65 222 535 526 559 0.04", "O 133 (In2Zn) 2.76 4.83 5.97 5.69 6.15 0.43", "Zn 52 (4 O) 2.81 20.9 23.0 23.4 23.4 0.41", "In 6 (5 O) 2.92 367 459 453 487 0.80", "Ga 36 (4 O) 3.22 17.0 -23.6 23.7 -24.9 0.99", "O 121 (In3Ga, was In2Ga) 3.25 4.25 4.18 3.90 4.38 0.69", "O 165 (InZn3) 3.26 1.78 1.81 1.54 1.96 0.40", "O 93 (InGaZn) 3.28 4.74 4.77 4.57 4.92 0.12", "O 142 (In3Ga) 3.41 2.00 1.89 1.76 2.00 0.70", "O 155 (InGa2) 3.43 4.62 4.62 4.35 4.76 0.88", "O 87 (In3Ga) 3.48 1.06 -1.12 -1.16 -1.12 0.84", "O 104 (InGaZn) 3.57 6.32 6.38 6.05 6.59 0.70", "O 126 (In2Ga) 3.71 3.28 4.29 3.98 4.49 0.44", "In 22 (5 O) 3.77 -103 106 104 111 0.61", "O 156 (In3) 3.78 4.82 4.49 4.13 4.71 0.44", "Ga 42 (4 O) 3.82 15.4 18.3 18.3 18.9 0.39", "Zn 70 (4 O) 3.82 42.6 42.9 43.8 43.3 0.42"]}, "run_times": ["r²SCAN ground state, with core levels and field gradients, in VASP, 2 runs (167 to 168 atoms): 610 to 696 s each on 16 vCPUs (Intel Xeon).", "LAK ground state, with core levels and field gradients, in VASP (167 atoms): 666 s on 16 vCPUs (Intel Xeon).", "HSE06 ground state, with core levels and field gradients, in VASP (167 atoms): 3,144 s on 16 vCPUs (AMD EPYC)."]}